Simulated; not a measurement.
{"formula": "Sc4CPSe2", "space_group": "P2/m", "property": "orbital make-up of the electronic states", "method": {"name": "r²SCAN, with Löwdin's projections of the states", "program": "our DFT code", "known_error": "In our tests on 61 crystals, our DFT code and VASP agreed within 0.05 eV on a centre and 1 point on a share nine times in ten, but another choice of orbitals often changes a share by 10 to 60% of itself, and typically moves a centre by 0.1 eV, or by 0.3 for an early metal's d and 0.7 for a metal's p."}, "notes": ["Our DFT code projects the states on free atoms' orbitals, made orthogonal by Löwdin's method, and our own script averages over energy, so counts and shares are approximate.", "A shell's centre is the mean energy of the middle 80% of its filled states, over all its element's atoms, and its marks are the means around their 10% and 90% points. Its count includes its share of the bonds, so a formally empty shell has one too.", "Energies are from the Fermi level, and states are counted down to −17 eV. A shell may have gaps between its marks, so its centre is a mean and needn't be a level. Weight in a distant band can pull a mark far out, and the centre too.", "Densities of states are of both spins, and are converged to about 5%, except beside narrow peaks and in dips. Those at the Fermi level are averaged over about 0.1 eV, so beside a steep edge they take in its tail.", "The rest of the states lies in shells that aren't named, such as most elements' outer s, or in no orbital, as between the atoms. Most metals' empty p shells aren't projected on, so their neighbours' counts and shares take in part of that weight.", "The d shell of Sc is wide enough to take in part of the neighbours' states, so its weight in the filled states and at the Fermi level can be too high.", "These states are calculated without spin–orbit coupling, which would split Se 4p."], "values": {"filled_shells": {"Sc 3d": {"electrons_per_atom": 1.8, "centre_eV": -3.26, "lower_mark_eV": null, "upper_mark_eV": -0.9}, "C 2p": {"electrons_per_atom": 3.5, "centre_eV": -2.37, "lower_mark_eV": -3.7, "upper_mark_eV": -1.8}, "P 3p": {"electrons_per_atom": 4.1, "centre_eV": -3.42, "lower_mark_eV": -5.1, "upper_mark_eV": -2.2}, "Se 4p": {"electrons_per_atom": 4.8, "centre_eV": -4.27, "lower_mark_eV": -5.8, "upper_mark_eV": -2.4}}, "states_at_the_fermi_level_per_eV_per_atom": 0.27, "mean_states_per_eV_per_atom_in_ranges_from_the_fermi_level": {"−1.5 to 0 eV": 0.11, "−0.3 to 0 eV": 0.22, "0 to 0.3 eV": 0.35, "0 to 1.5 eV": 0.48}, "shares_at_the_fermi_level_percent": {"Sc 3d": 85, "Se 4p": 5, "C 2p": 2, "P 3p": 2, "the rest": 5}, "states_at_the_fermi_level_per_eV_per_atom_of_its_element": {"Sc 3d": 0.45, "C 2p": 0.052, "P 3p": 0.049, "Se 4p": 0.055}}, "structure": {"cell": {"a": 6.381, "b": 3.645, "c": 6.539, "beta": 108.75}, "sites": [["Sc", "2m", 0.2364, 0, 0.7867], ["Sc", "2n", 0.2166, 0.5, 0.2067], ["C", "1a", 0, 0, 0], ["P", "1e", 0.5, 0.5, 0], ["Se", "1f", 0, 0.5, 0.5], ["Se", "1g", 0.5, 0, 0.5]], "relaxed_in": "r²SCAN", "starting_structure": "a calculated one from the Alexandria database"}, "ground_state": {"method": "r²SCAN", "program": "our DFT code", "energy_above_hull_meV_per_atom": 34, "magnetic_order": "none"}, "notes_on_the_results": {"notes": ["Part of Sc 3d lies far down, among the s bands, which pull its lower mark down to −8.5 eV, so that isn't given as a value.", "Within 1.5 eV of the Fermi level the density of states, per eV and atom and averaged over about 0.1 eV, is highest (0.82) at the upper end of that range. Within 1.5 eV of the Fermi level it is lowest (0.029) at −0.95 eV."]}, "run_times": {"this_property": ["Our DFT code, r²SCAN single point with density of states (8 atoms, 360 k-points, 2,178-point k-mesh for the density of states): 30 s on 16 vCPUs (AMD EPYC)."]}}